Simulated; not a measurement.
{"formula": "C32H20N4", "space_group": "P-1", "property": "orbital make-up of the electronic states", "method": {"name": "r²SCAN+rVV10, with Löwdin's projections of the states", "program": "our DFT code", "known_error": "In our tests on 61 crystals, our DFT code and VASP agreed within 0.05 eV on a centre and 1 point on a share nine times in ten, but another choice of orbitals often changes a share by 10 to 60% of itself, and typically moves a centre by 0.1 eV, or by 0.3 for an early metal's d and 0.7 for a metal's p."}, "notes": ["Our DFT code projects the states on free atoms' orbitals, made orthogonal by Löwdin's method, and our own script averages over energy, so counts and shares are approximate.", "A shell's centre is the mean energy of the middle 80% of its filled states, over all its element's atoms, and its marks are the means around their 10% and 90% points. Its count includes its share of the bonds, so a formally empty shell has one too.", "Energies are from the valence-band top, and states are counted down to −12 eV. A shell may have gaps between its marks, so its centre is a mean and needn't be a level. Weight in a distant band can pull a mark far out, and the centre too.", "The shares of the highest filled and the lowest empty state are means over any states that are degenerate with them. Those within 0.3 eV can differ, since a flatter band nearby can outweigh that state.", "The rest of the states lies in shells that aren't named, such as most elements' outer s, or in no orbital, as between the atoms."], "caution": "Some of these results are doubtful; see the notes after them.", "structure": {"cell": {"a": 6.617, "b": 7.765, "c": 12.106, "alpha": 90.41, "beta": 103.18, "gamma": 113.66}, "sites": [["C", "2i", 0.0004, 0.3064, 0.1569], ["C", "2i", 0.0353, 0.254, 0.9672], ["C", "2i", 0.0958, 0.738, 0.9597], ["C", "2i", 0.1378, 0.9038, 0.5994], ["C", "2i", 0.2042, 0.2076, 0.6914], ["C", "2i", 0.2145, 0.769, 0.5782], ["C", "2i", 0.2304, 0.3431, 0.2027], ["C", "2i", 0.2638, 0.2914, 0.0115], ["C", "2i", 0.283, 0.0669, 0.6743], ["C", "2i", 0.2919, 0.5263, 0.3899], ["C", "2i", 0.3283, 0.3987, 0.3251], ["C", "2i", 0.3617, 0.336, 0.1281], ["C", "2i", 0.4188, 0.0447, 0.2926], ["C", "2i", 0.4356, 0.7925, 0.6321], ["C", "2i", 0.4378, 0.5538, 0.4996], ["C", "2i", 0.4948, 0.9091, 0.2713], ["H", "2i", 0.0362, 0.1191, 0.4403], ["H", "2i", 0.0361, 0.7765, 0.1241], ["H", "2i", 0.1015, 0.6867, 0.7861], ["H", "2i", 0.0999, 0.643, 0.5212], ["H", "2i", 0.177, 0.5911, 0.3568], ["H", "2i", 0.274, 0.7659, 0.9934], ["H", "2i", 0.2461, 0.0241, 0.2523], ["H", "2i", 0.3675, 0.2897, 0.9543], ["H", "2i", 0.3817, 0.7814, 0.2147], ["H", "2i", 0.4584, 0.6291, 0.8385], ["N", "2i", 0.1343, 0.32, 0.7021], ["N", "2i", 0.4928, 0.3465, 0.3933]], "relaxed_in": "r²SCAN+rVV10", "starting_structure": "a measured one from the Crystallography Open Database"}, "values": {"filled_shells": {"C 2p": {"electrons_per_atom": 2.7, "centre_eV": -5.55, "lower_mark_eV": -9.9, "upper_mark_eV": -1.9}, "H 1s": {"electrons_per_atom": 0.7, "centre_eV": -6.73, "lower_mark_eV": -10.5, "upper_mark_eV": -3.9}, "N 2p": {"electrons_per_atom": 3.2, "centre_eV": -5.18, "lower_mark_eV": -9.1, "upper_mark_eV": -2.2}}, "shares_within_0.3_eV_of_the_valence_band_top_percent": {"C 2p": 98, "N 2p": 1, "the rest": 1}, "shares_within_0.3_eV_of_the_conduction_band_bottom_percent": {"C 2p": 83, "N 2p": 13, "the rest": 4}, "shares_of_the_highest_filled_state_percent": {"C 2p": 97, "N 2p": 2, "the rest": 1}, "shares_of_the_lowest_empty_state_percent": {"C 2p": 84, "N 2p": 12, "the rest": 4}}, "ground_state": {"method": "r²SCAN+rVV10", "program": "our DFT code", "energy_above_hull_meV_per_atom": 234, "magnetic_order": "none"}, "notes_on_the_results": {"notes": ["What a shell has below the lowest energy that is counted, as in the 2s bands of N, O and F, is left out, so its count can be short. That limit may run through a band here, so the marks and centres of H 1s may depend on it.", "The remaining notes are on the crystal's structure and ground state.", "In our tests on crystals of molecules, so narrow a gap in r²SCAN+rVV10 was typically 25 to 40% narrower than HSE06's, which may itself be too narrow."]}, "run_times": {"this_property": ["Our DFT code, r²SCAN+rVV10 single point with density of states (56 atoms, 60 k-points, 400-point k-mesh for the density of states): 3.5 min on 16 vCPUs (Intel Xeon)."]}}